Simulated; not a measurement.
{"formula": "TaB2", "space_group": "P6/mmm", "property": "core-level binding energy in X-ray photoemission", "of": {"line": "Ta 4f7/2"}, "method": {"name": "HSE06 without the valence electrons' spin–orbit coupling, with a core electron lifted to the Fermi level on one atom in a supercell of 81 atoms, and the valence electrons relaxed (ΔSCF)", "program": "dft", "known_error": "In our tests without moments, this calculation in HSE06 put 15 measured lines of elements past Ti too low by 0.4 to 2.8 eV, so only differences between one element's crystals should be set against measurements."}, "notes": ["By the DFT code's own estimate, its PAW data for the atom with the hole could move these energies by up to 0.25 eV.", "The energies are the calculation's own, with no measured line to set their scale. In the supercell, the DFT code's search for a lower state of the electrons was off. Satellites, vibrations and surfaces are left out."], "values": {"binding_energy_from_the_fermi_level_eV": 23.52, "counted_from": "the Fermi level"}, "structure": {"cell": {"a": 3.09, "c": 3.306}, "sites": [["Ta", "1a", 0, 0, 0], ["B", "2d", "1/3", "2/3", 0.5]], "relaxed_in": "r²SCAN", "starting_structure": "a measured one from the Crystallography Open Database"}, "ground_state": {"method": "r²SCAN", "program": "dft", "energy_above_hull_meV_per_atom": 65, "magnetic_order": "none"}, "notes_on_the_results": {"notes": ["The same calculation in plain r²SCAN gives 24.09 eV. Part of that difference is the core's own, and alike in all of the element's crystals."]}, "run_times": {"this_property": ["HSE06 single point (3 atoms, 12×12×12 k-mesh): 40 s on 16 vCPUs (AMD EPYC).", "HSE06 ΔSCF core-level binding energy from a ground state and a spin-polarised core-hole run (81 atoms, 4×4×4 k-mesh): 23 min on 32 vCPUs (Intel Xeon).", "r²SCAN single point (3 atoms, 12×12×12 k-mesh): 4 s on 4 vCPUs (AMD EPYC).", "r²SCAN ΔSCF core-level binding energy from a ground state and a spin-polarised core-hole run (81 atoms, 4×4×4 k-mesh): 69 s on 16 vCPUs (AMD EPYC).", "Together these used 13 vCPU-hours."]}}